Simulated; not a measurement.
{"conductor": "NiSi (MnP type)", "space_group": "Pnma", "boundary": "(011) twin boundary", "disorientation_deg": 62, "guest": "Zn in place of Ni", "series": ["The resistance that guests add to the (011) twin boundary of NiSi (MnP type)", "The resistance that Zn adds to conductors' grain boundaries"], "method": "Landauer transmission at zero bias between two semi-infinite perfect crystals, from plane-wave PAW DFT in our DFT code, in r²SCAN, PBEsol and LAK (the meta-GGA of Lebeda, Aschebrock and Kümmel), all on one structure. The junction's potential comes from a slab of 140 atoms, with about 15 Å or more of each crystal, k-points that span 38 Å or more, a Gaussian smearing of 0.1 eV and no search for lower electronic states. Each crystal's potential comes from a bulk run of its own. The plane waves fade out smoothly around 480 eV in r²SCAN, 360 eV in PBEsol and 570 eV in LAK. The conductance per area, G, is averaged over the electrons' energies at 300 K, with the atoms at rest, and is summed over 1,266 inequivalent k-points in r²SCAN, which the program refined. With G₁ and G₂ the perfect crystals' ballistic conductances, the specific resistance is 1/G − (1/G₁ + 1/G₂)/2, a formula that takes the arriving electrons' directions to be randomised. 1 fΩ m² is 10⁻¹⁵ Ω m². Those sizes and methods are of the cell with 3.01 guests per nm². The clean boundary has the same cutoffs, in its own repeat.", "structure_found_by": "The clean boundary is flat, ordered and at 0 K. 854 trials on interatomic potentials, ranked by the learned potential PET-MAD, proposed its forms, at the crystal's own composition. r²SCAN relaxed the best in a periodic bicrystal, whose boundaries are about 14 Å apart, and this is the lowest that ended soundly, or the simplest that ties with it. It was then set between two perfect crystals at r²SCAN's lattice, which were held at the offset of that bicrystal's grains, and r²SCAN relaxed the 20 Å between them again, in a slab with about 7 Å or more of each. At 1.51 guests per nm², a learned potential proposed the guest's sites, r²SCAN relaxed 4 of them, and the lowest sound one was taken. Each denser cell starts from that site in a smaller repeat, with no new search, so it needn't be the lowest form at its coverage, and whether it would form wasn't calculated. Every cell was relaxed as a bicrystal with guests at one of its two boundaries, whose grains could part and slide, and then between perfect crystals as the clean one was. The guests are an ordered array, and not a random one. The dilute guest had no moment over 0.1 μB, so no cell has spin.", "tests": "On 15 ordered grain boundaries in 11 conductors, 25 Å of each crystal in the slab changed the resistance by at most 0.5%. Relaxing a region about 10 Å thicker around each of those boundaries changed its resistance by at most 2%. As a second code, SIESTA with TBtrans repeated 200 of our smaller ordered boundaries in PBEsol, on the same structures and by the same formula. Of those, 95 had a guest, and 183 were drawn at random. It gave no result on 2 more. Our DFT code's whole resistance differed from SIESTA's by a median 1.3%, and by at most 20%. In seven null tests, in which the guest was the host's own atom in a shaken supercell, the resistance came within 1.5% of the clean boundary's, and our margin for a real change is twice that. Without the refined run, what the guests add in the main method moved by a median 0.2% of the clean boundary's resistance, and by at most 3%, in 51 cells of 19 cases. A null test at copper's coherent twin was then 3.6% off, so without that run the margin is 7% at a boundary that reflects under a tenth.", "lab_check": "We found no usable measurement of what a known amount of an impurity adds to a boundary's resistance. On elemental metals' clean boundaries this method missed its lab check, as in earlier studies, since real polycrystals resisted up to several times as much.", "the_dilute_site": {"about": "In r²SCAN, PBEsol and RPBE, on r²SCAN's structures, scaled to each method's lattice, at a fixed length and at 0 K. A negative energy favours the boundary over the guest's lowest such site in the bulk. In 20 tests, twice the area moved such an energy by about 0.04 eV on average (3 to 6% of the mean size), and by 0.2 eV at most. The lab check above isn't of these energies.", "sort": "in place of Ni", "distance_from_the_boundary's_plane_A": 0.0, "segregation_energy_eV": {"r²SCAN": -0.59, "PBEsol": -0.55, "RPBE": -0.53}}, "by_coverage": [{"guests_per_nm2": 1.51, "guests'_spacing_along_their_rows_and_between_those_A": [8.3, 8.0], "doubts": ["Some of these results are doubtful; see the notes after them."], "results": {"r²SCAN": {"specific_resistance_fOhm_m2": 1.74, "conductance_per_fOhm_m2": 0.2842, "perfect_crystal's_ballistic_conductance_per_fOhm_m2": 0.563, "percent_of_channels_reflected": 49.5, "program's_estimate_of_the_k_sum's_error_in_the_conductance_percent": 0.7}, "PBEsol": {"specific_resistance_fOhm_m2": 1.71, "conductance_per_fOhm_m2": 0.289, "perfect_crystal's_ballistic_conductance_per_fOhm_m2": 0.57, "percent_of_channels_reflected": 49.3, "program's_estimate_of_the_k_sum's_error_in_the_conductance_percent": 0.7}, "LAK": {"specific_resistance_fOhm_m2": 1.76, "conductance_per_fOhm_m2": 0.2815, "perfect_crystal's_ballistic_conductance_per_fOhm_m2": 0.559, "percent_of_channels_reflected": 49.7, "program's_estimate_of_the_k_sum's_error_in_the_conductance_percent": 0.7}}, "clean_boundary's_specific_resistance_fOhm_m2": {"r²SCAN": 1.84, "PBEsol": 1.78, "LAK": 1.89}, "added_resistance_fOhm_m2": {"r²SCAN": -0.1, "PBEsol": -0.07, "LAK": -0.12}, "added_as_percent_of_the_clean": {"r²SCAN": -5, "PBEsol": -4, "LAK": -6}, "agreement": "All 3 methods with a value have it lower the resistance, by 4% to 6%.", "in_r²SCAN": {"guest's_neighbours_within_1.25_times_its_shortest_bonds_A": {"Si": [2.45, 2.45, 2.46, 2.46, 2.7, 2.7], "Ni": [2.55, 2.59, 2.59, 2.92, 2.93]}, "widening_over_the_clean_boundary_A": 0.09, "grains'_slide_from_the_start_A": 0.02, "largest_change_in_a_distance_under_3.5_A_from_the_start_A": 0.02, "guest's_Bader_charge_e": 0.22}, "notes_on_the_results": {"doubts": ["In r²SCAN and PBEsol and LAK this cell or the clean one lacks the second, refined self-consistent run, so their difference is less sure."]}}, {"guests_per_nm2": 3.01, "guests'_spacing_along_their_rows_and_between_those_A": [5.1, 6.5], "doubts": ["Some of these results are doubtful; see the notes after them."], "results": {"r²SCAN": {"specific_resistance_fOhm_m2": 1.88, "conductance_per_fOhm_m2": 0.2735, "perfect_crystal's_ballistic_conductance_per_fOhm_m2": 0.563, "percent_of_channels_reflected": 51.4, "program's_estimate_of_the_k_sum's_error_in_the_conductance_percent": 0.7}, "PBEsol": {"specific_resistance_fOhm_m2": 1.85, "conductance_per_fOhm_m2": 0.2775, "perfect_crystal's_ballistic_conductance_per_fOhm_m2": 0.57, "percent_of_channels_reflected": 51.3, "program's_estimate_of_the_k_sum's_error_in_the_conductance_percent": 0.6}, "LAK": {"specific_resistance_fOhm_m2": 1.91, "conductance_per_fOhm_m2": 0.2706, "perfect_crystal's_ballistic_conductance_per_fOhm_m2": 0.559, "percent_of_channels_reflected": 51.6, "program's_estimate_of_the_k_sum's_error_in_the_conductance_percent": 0.7}}, "clean_boundary's_specific_resistance_fOhm_m2": {"r²SCAN": 1.84, "PBEsol": 1.78, "LAK": 1.89}, "added_resistance_fOhm_m2": {"r²SCAN": 0.04, "PBEsol": 0.07, "LAK": 0.02}, "added_as_percent_of_the_clean": {"r²SCAN": 2, "PBEsol": 4, "LAK": 1}, "agreement": "The change is within our margin of 3% in some of the methods.", "in_r²SCAN": {"guest's_neighbours_within_1.25_times_its_shortest_bonds_A": {"Si": [2.46, 2.46, 2.46, 2.46, 2.72, 2.73], "Ni": [2.53, 2.62, 2.62, 2.95, 2.96]}, "widening_over_the_clean_boundary_A": 0.19, "grains'_slide_from_the_start_A": 0.04, "largest_change_in_a_distance_under_3.5_A_from_the_start_A": 0.19, "guest's_Bader_charge_e": 0.22}, "notes_on_the_results": {"doubts": ["In r²SCAN and PBEsol and LAK this cell or the clean one lacks the second, refined self-consistent run, so their difference is less sure."]}}], "the_boundary": {"about": "In r²SCAN, for the clean boundary in the periodic bicrystal. A bond joins unlike atoms within 2.94 Å. An atom is disturbed if its neighbours lie, as a root mean square, over a tenth of the shortest bond from their places in either grain.", "lattice_constants_A": [5.111, 3.345, 5.569], "energy_J_m2": 0.279, "excess_volume_A3_per_A2": 0.04, "repeat's_area_A2": 33.2, "the_boundary's_plane_is": "a glide plane", "disturbed_atoms_per_nm2": 12.0, "net_bonds_missing_per_nm2": 0.0, "shortest_distances_A": {"bicrystal": {"Ni–Ni": 2.6, "Ni–Si": 2.22, "Si–Si": 2.59}, "bulk": {"Ni–Ni": 2.64, "Ni–Si": 2.26, "Si–Si": 2.65}}}, "structure_at_3.01_guests_per_nm2": {"guest's_place_among_the_atoms_between_counted_from_0": 27, "repeat_in_the_plane_A": [[5.111, 0.0, 0.0], [0.0, 6.4961, 0.0]], "lower_crystal": {"fills_the_heights_below_A": 4.321, "vectors_A": [[5.111, 0.0, 0.0], [0.0, 6.4961, 0.0], [0.0, 1.7221, 2.8673]], "atoms_A": [["Ni", -1.236, -0.569, 5.58], ["Ni", 1.241, 2.679, 5.58], ["Ni", 3.796, 2.095, 5.93], ["Ni", 1.319, -1.153, 5.93], ["Si", -0.362, 2.321, 3.844], ["Si", 0.366, 0.795, 6.711], ["Si", 2.922, -0.796, 7.666], ["Si", 2.194, 0.73, 4.799]]}, "atoms_between_A": [["Si", 2.926, 3.961, 4.8], ["Si", 2.194, 0.711, 4.8], ["Ni", 3.875, 5.91, 5.587], ["Ni", 1.243, 2.659, 5.581], ["Ni", 3.8, 2.074, 5.925], ["Ni", 1.319, 5.319, 5.918], ["Si", 0.373, 0.774, 6.713], ["Si", 4.745, 4.023, 6.714], ["Si", 2.205, 2.437, 7.66], ["Si", 2.917, 5.685, 7.666], ["Ni", 1.241, 4.378, 8.426], ["Ni", 3.878, 1.133, 8.445], ["Ni", 1.324, 0.56, 8.808], ["Ni", 3.795, 3.809, 8.809], ["Si", 4.774, 5.749, 9.572], ["Si", 0.375, 2.508, 9.583], ["Si", 2.162, 4.157, 10.531], ["Si", 2.892, 0.907, 10.535], ["Ni", 3.869, 2.854, 11.289], ["Ni", 1.242, 6.097, 11.395], ["Ni", 3.776, 5.485, 11.615], ["Ni", 1.322, 2.291, 11.704], ["Si", 4.709, 0.947, 12.353], ["Si", 0.29, 4.208, 12.48], ["Si", 3.055, 2.598, 13.407], ["Si", 2.249, 5.692, 13.452], ["Ni", 3.861, 4.453, 14.466], ["Zn", 1.305, 1.228, 14.457], ["Ni", 3.861, 0.653, 14.462], ["Ni", 1.305, 3.762, 14.462], ["Si", 0.364, 5.694, 15.472], ["Si", 4.669, 2.595, 15.518], ["Si", 2.32, 4.208, 16.445], ["Si", 3.012, 0.947, 16.57], ["Ni", 1.289, 2.29, 17.222], ["Ni", 3.946, 5.485, 17.307], ["Ni", 1.369, 6.097, 17.53], ["Ni", 3.852, 2.854, 17.636], ["Si", 4.829, 0.906, 18.389], ["Si", 0.449, 4.157, 18.393], ["Si", 2.236, 2.509, 19.342], ["Si", 2.949, 5.75, 19.351], ["Ni", 1.287, 0.561, 20.116], ["Ni", 3.927, 3.81, 20.115], ["Ni", 3.845, 1.134, 20.479], ["Ni", 1.371, 4.379, 20.498], ["Si", 4.805, 5.686, 21.258], ["Si", 0.406, 2.438, 21.264], ["Si", 2.238, 0.775, 22.211], ["Si", 2.977, 4.025, 22.21], ["Ni", 1.292, 5.32, 23.006], ["Ni", 3.922, 2.075, 22.999], ["Ni", 1.368, 2.66, 23.343], ["Ni", 3.847, 5.911, 23.336], ["Si", 4.796, 3.962, 24.123], ["Si", 0.417, 0.713, 24.123]], "upper_crystal": {"fills_the_heights_above_A": 24.602, "vectors_A": [[-5.111, 0.0, 0.0], [0.0, -6.4961, 0.0], [0.0, -1.7221, 2.8673]], "atoms_A": [["Ni", 1.292, 5.345, 22.993], ["Ni", -1.185, 2.097, 22.993], ["Ni", -3.741, 2.68, 23.344], ["Ni", -1.264, 5.929, 23.344], ["Si", 0.417, 2.454, 21.257], ["Si", -0.31, 3.98, 24.124], ["Si", -2.866, 5.571, 25.08], ["Si", -2.138, 4.045, 22.213]]}}, "run_times": ["r²SCAN relaxation between two leads, in our DFT code (96 atoms): 15 s on one H200.", "r²SCAN relaxation of a bicrystal and its third vector, in our DFT code, 2 runs (80 to 160 atoms): 12 to 17 s each on one H100.", "r²SCAN relaxation of a bicrystal and its third vector, in our DFT code, 2 runs (80 to 160 atoms): 22 to 30 s each on 32 vCPUs (AMD EPYC).", "r²SCAN relaxation between two leads, in our DFT code, 2 runs (96 to 192 atoms): 124 to 253 s each on 32 vCPUs (AMD EPYC).", "r²SCAN transmission in our DFT code, 2 runs (140 to 280 atoms): 146 to 334 s each on one H100.", "PBEsol transmission in our DFT code, 2 runs (140 to 280 atoms): 1,301 to 9,441 s each on 32 vCPUs (AMD EPYC 9755, Intel Xeon).", "LAK transmission in our DFT code, in which at least one calculation stopped for want of memory (280 atoms): 576 s on 32 vCPUs (AMD EPYC).", "LAK transmission in our DFT code, 2 runs (140 to 280 atoms): 76 to 423 s each on one H100.", "r²SCAN transmission in our DFT code (140 atoms): 1,315 s on 32 vCPUs (AMD EPYC).", "PBEsol transmission in our DFT code (140 atoms): 181 s on one H100.", "LAK transmission in our DFT code (140 atoms): 2,942 s on 32 vCPUs (Intel Xeon 6975P-C)."]}